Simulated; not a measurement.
{"film": "amorphous In–Ga–Zn oxide (In:Ga:Zn = 2:1:2)", "defect": "one added H", "series": "Added H atoms in amorphous In–Ga–Zn oxide (In:Ga:Zn = 2:1:2), from site to site", "method": "Plane-wave PAW DFT in our DFT code, at the one k-point (¼, ¼, ¼) and at the film's own fixed lattice. r²SCAN found the structures, with the middle of a smooth cutoff at 330 eV in the searches and then at 540 eV. HSE06, DD-PBE0 and HISS are single points at those structures, at 510 eV. DD-PBE0 has 1/ε∞ = 0.265 of exact exchange, by the film's calculated ε∞, and HISS is a double range-separated hybrid. An even number of electrons was relaxed without spin, and then tested for a lower magnetic state in r²SCAN, but in the hybrids only at saddles with a narrow gap. \"HSE06, relaxed\" is no single point, but has each structure converged again in HSE06. At each charge DFT relaxed starting structures about the site, and for a full shell that stayed there a learned potential proposed more. The lowest form at the site was taken, which needn't be the lowest in the cell. Where hops were searched, it then settled, step by step, into any lower minimum that it reaches with its electrons kept, either over less than 0.2 eV or, if that minimum is no hop away, by a way no higher than its lowest hop. Values are for the settled form unless they say otherwise. H was searched throughout one sphere, of radius 3.5 Å about an O, so its forms lie at different places. At +1 it's a hydroxyl. At −1 it was searched as H⁻ on metal, and separately as a hydroxyl beside two electrons that metals trap within 4.2 Å of the H, and a level takes the lower of those in each method unless it says otherwise. That second search mostly began by drawing two metals together as the O between them made way. It had no learned potential, hops or settling, so how fast its form arises is unknown, and charge 0 wasn't started from it. A formation energy has the Fermi level at the conduction edge, counts O from ½O₂ and H from ½H₂ at rest, and has Kumagai and Oba's correction for a charge's images. A level (q/q′) is the Fermi level at which those charges tie. Levels are counted from the same method's conduction edge in the perfect cell, with its atoms at rest, so a negative one is in the gap and a positive one in the band. That edge is at Γ, from a 2×2×2 mesh. Electrons that spread over more than a quarter of the atoms are the band's, and give no value. Atoms' shares and charges, lengths and harmonic wavenumbers are r²SCAN's. A free energy adds the ideal gas and three modes for each atom that comes or goes, and no other change in the film's vibrations or edges. To see whether the glass itself had relaxed, each full shell's form was undone, with any missing O put back in the best of up to 25 holes. A form one hop away wasn't, and may include such a gain. It's the end of one of the lowest few hops, and others may end lower. In, Ga and Zn count as bonded to O within 2.65, 2.35 and 2.5 Å, and to H within 2.45, 2.2 and 2.25. A bond to O is broken or made if it passes that by 0.15 Å on both sides. Coordinates are in Å from the O, the vacant site, the H or the middle of two H.", "film's_making": "The film is modelled by 7 cubic, periodic and stoichiometric cells of 161 atoms, with no surface and no hydrogen of their own. A learned potential cooled each from a melt, at 10 K/ps from 1,900 to 700 K, at no pressure. 1 more of this film's cells was dropped for beginning to crystallise. r²SCAN relaxed the cells to zero pressure, though a cube keeps a shear stress of about 1 GPa, and aged them: it put a vacancy (neutral, and +2) or a proton at each O, or a hydride beside each metal atom, relaxed, undid that and relaxed again, and kept any form that was over 0.04 eV lower with no O–O or metal–metal bond. A wider search can still find lower ones. A sputtered or ALD film isn't made so, and its structure may differ.", "known_errors": "At 34 sites r²SCAN's search was repeated with twice the effort and another seed. Of their 60 forms, 49 kept their energy within 0.05 eV. Seven came out lower, by up to 0.4 eV (about 30% of r²SCAN's gap), and four higher, by up to 0.75. Forms in five compositions were relaxed again in cells eight times as large, in r²SCAN at the lower cutoff and with no new search. Some bare vacancies then gave their electrons to the band, and fell by 0.4 to 1.5 eV (30% of r²SCAN's gap or more), so the small cell can hold forms that a film wouldn't. They were all three neutral ones whose filled level lay within 0.3 eV of the conduction edge, three of 13 from there to 0.7, and seven of nine at +1 within 0.6, but none of 13 deeper forms. With electrons kept at the defect, 39 levels moved by 0.05 eV (root mean square; 4% of that gap), and 81 formation energies by 0.06, but 20 others, in which more than five atoms move over 0.5 Å, by 0.18 (15%). At the same structures, 16 r²SCAN levels differed in VASP by 0.04 eV, and 40 formation energies by 0.07 (root mean squares; 3 and 5% of the gap). From each method's conduction edge, 29 levels lay on average 0.57 eV higher in r²SCAN than in the RPA with G₀W₀'s edge, and 0.40 higher in HSE06 (19 and 14% of G₀W₀'s gap). DD-PBE0's and HISS's differed from the RPA's by 2 and 5% of it (root mean squares), though their gaps are 17% wider. Those tests were made before the hydroxyl was searched at −1. With about twice the starts its energy stayed within 0.05 eV at 17 of 24 sites, fell at six, by up to 0.3 eV (about 25% of r²SCAN's gap), and rose at one, by 0.4. A site then also starts from the whole cell's other minima, which lowered about one in eight, by a median of 0.3 eV and up to 1.2. Others may be missed by as much. In cells eight times as large, 20 forms with two electrons trapped beside one H were relaxed again too. Five of the nine whose filled level lay over r²SCAN's conduction edge or within 0.3 eV of it gave them to the band, but none of 11 deeper ones. With their electrons kept, their levels moved by 0.05 eV (root mean square; 3% of r²SCAN's gap). With the hydroxyl, 13 r²SCAN levels differed in VASP by 0.02 eV (2% of the gap), and 11 lay on average 0.57 eV over the RPA's, HSE06's 0.36 over, DD-PBE0's 0.04 under and HISS's 0.06 over (19, 12, 1 and 2% of G₀W₀'s gap). The correction for images puts its whole charge at the H, which by a model of two point charges lowers its level by about 0.02 eV.", "lab_check": "We found no measured thermodynamic level or formation energy of this defect in an amorphous film, so those and their trends with composition are unchecked. r²SCAN and HSE06 make H a shallow donor in crystalline ZnO, In₂O₃ and β-Ga₂O₃, as H or muonium is observed to be, while DD-PBE0 and HISS put its (+1/−1) level 0.3 eV under β-Ga₂O₃'s conduction edge. In dense amorphous InGaZnO₄ each method makes the lowest H⁺ stabler than the lowest H⁻ up to the conduction edge, in all eight cells, and in HSE06 no neutral atom was stable at any of 58 sites, as measured carriers and muons imply. A hydroxyl beside two trapped electrons, which was searched after that check, is stabler than the cell's lowest H⁺ at the edge in one of them in DD-PBE0 and HISS, and in none in r²SCAN or HSE06. With no bar set, H⁻'s filled level there (at the 50 or so sites where it stood out from the valence band) was on average 27% shallower in HSE06 than a measured state that grows with H but may be OH's, and 3 to 6% deeper in HISS and DD-PBE0. Five of hydrogen's harmonic wavenumbers in crystalline ZnO and In₂O₃ were 5.3% from measured ones in r²SCAN (root mean square, with the stretches' anharmonicity taken out), which just misses our bar of 5%. HSE06's gap of amorphous InGaZnO₄ is 21% under measured ones, and DD-PBE0's and HISS's are 8 to 9% over.", "cell": {"atoms": "In28 Ga14 Zn28 O91", "side_Å": 12.72, "film's_density_g/cm³": 6.03}, "site": "cell 4, site 157, an O that was chosen at random, apart from its cell's others", "cell's_gap_eV": {"r²SCAN": 1.25, "HSE06": 2.37, "DD-PBE0": 3.21, "HISS": 3.31, "HSE06, relaxed": 2.43}, "calculated_static_permittivity_in_the_correction": 13.2, "charges": [{"charge": "+1", "starting_structures": "54, of which 12 went to another place or bonding", "hydrogen_is": "a hydroxyl", "hydrogen": [{"nearest_O_Å": 0.993, "next_O_Å": 1.82, "between_those_O_Å": 2.79, "nearest_O's_metals": "In at 2.21 Å (6 O), In at 2.32 Å (6 O), In at 2.34 Å (5 O)", "Bader_charge_e": 0.6}], "from_the_chosen_site_Å": 3.53, "film's_change": {"furthest_move": "In by 0.85 Å", "move_over_0.5_Å": "1 In, 2 Zn and 1 O", "bonds_broken": "1 In–O and 2 Zn–O", "bonds_made": "1 In–O and 1 Zn–O"}, "atoms_within_3.5_Å_xyz": "H 0.00 0.00 0.00; O 0.97 0.14 -0.18; O -1.71 0.16 0.60; In 0.82 2.05 1.16; Ga -2.42 -1.20 -0.42; In 2.22 -0.75 1.41; O -0.73 2.73 -0.12; O 0.93 0.62 2.63; In 1.59 -0.20 -2.38; Ga 0.38 -2.85 -0.54; O -1.36 -2.68 -0.12; Ga -2.45 1.76 -0.04; O 1.12 -2.64 1.22; O 1.35 -2.29 -1.96; O 1.33 1.91 -2.54", "H's_wavenumbers_cm⁻¹": [3203, 1078, 935], "formation_energy_eV": {"r²SCAN": -0.85, "HSE06": -0.69, "DD-PBE0": -0.34, "HISS": -0.36, "HSE06, relaxed": -0.64}, "of_which_the_images'_correction_in_r²SCAN_eV": 0.13, "a_lower_form_one_hop_away": {"hop": "the proton moves to another O", "barrier_in_r²SCAN_eV": 0.65, "formation_energy_eV": {"r²SCAN": -1.31, "HSE06": -1.21, "DD-PBE0": -0.87, "HISS": -0.96, "HSE06, relaxed": -1.14}}, "to_add_for_a_free_energy_eV": {"for its H, against 0.05 bar of H₂": {"100 °C": 0.44}}}, {"charge": "0", "searched_without": "any start from the hydroxyl beside trapped electrons, which with one electron may be a form too, and the lowest", "starting_structures": "2, of which 2 gave electrons to the conduction band", "no_form": "r²SCAN found none here, and the hybrids weren't tried."}, {"charge": "−1", "searched_as": "H⁻ on metal", "starting_structures": "45, of which 5 went to another place or bonding and 18 gave electrons to the conduction band", "hydrogen_is": "H on metal", "hydrogen": [{"nearest_O_Å": 2.352, "its_metals": "Ga at 1.74 Å (4 O), Ga at 1.76 Å (4 O)", "Bader_charge_e": -0.48}], "from_the_chosen_site_Å": 2.59, "film's_change": {"furthest_move": "O by 0.68 Å", "move_over_0.5_Å": "2 O, 1 Zn and 1 In", "bonds_broken": "1 In–O and 2 Zn–O", "bonds_made": "1 In–O and 1 Zn–O"}, "atoms_within_3.5_Å_xyz": "H 0.00 0.00 0.00; Ga 0.72 -1.53 0.39; Ga -1.65 -0.09 0.59; O -0.99 -1.80 1.14; O 1.83 1.39 0.70; O 1.79 -1.20 -1.15; O -2.40 0.19 -1.03; O -1.46 1.35 1.76; In 2.06 0.99 -1.35; O 0.00 0.71 -2.56; Zn 0.34 -1.17 -2.72; O 1.58 -1.49 2.12; Ga -1.76 1.38 -2.38", "H's_wavenumbers_cm⁻¹": [1433, 1323, 674], "highest_filled_Kohn–Sham_level_with_over_8%_on_H,_where_near_or_over_the_valence_edge_eV": {"r²SCAN": -0.8, "HSE06": -1.68, "DD-PBE0": -2.5, "HISS": -2.49, "HSE06, relaxed": -1.72}, "formation_energy_eV": {"r²SCAN": 1.88, "HSE06": 1.72, "DD-PBE0": 1.36, "HISS": 1.36, "HSE06, relaxed": 1.71}, "of_which_the_images'_correction_in_r²SCAN_eV": 0.1, "to_add_for_a_free_energy_eV": {"for its H, against 0.05 bar of H₂": {"100 °C": 0.33}}}, {"charge": "−1", "searched_as": "a hydroxyl beside two trapped electrons", "starting_structures": "97, of which 61 gave electrons to the conduction band, 7 trapped their charge elsewhere in the film and 6 went to another place or bonding", "hydrogen_is": "a hydroxyl", "hydrogen": [{"nearest_O_Å": 1.001, "next_O_Å": 1.61, "between_those_O_Å": 2.6, "nearest_O's_metals": "Zn at 1.94 Å (4 O), Ga at 2.14 Å (5 O), In at 2.25 Å (4 O)", "Bader_charge_e": 0.62}], "trapped_electrons": {"of_the_highest_filled_level": "In with 4 O has 18% (and gains 0.54 e), In with 5 O has 18% (and gains 0.56 e)", "closest_of_those_metals": "In–In at 2.93 Å, against 3.93 in the perfect film"}, "from_the_chosen_site_Å": 1.65, "film's_change": {"furthest_move": "O by 1.79 Å", "move_over_0.5_Å": "3 O, 1 In and 1 Zn", "bonds_broken": "3 In–O and 1 Zn–O", "bonds_made": "1 Ga–O and 1 Zn–O"}, "atoms_within_3.5_Å_xyz": "H 0.00 0.00 0.00; O 0.69 -0.71 -0.13; O -0.93 1.27 0.32; Zn 1.85 0.03 -1.50; Ga -0.50 1.29 2.07; O 0.43 -0.27 2.48; Ga 2.01 -0.58 1.55; O 1.38 1.93 -1.25; In -0.22 -2.46 -1.22; Ga -0.42 2.50 -1.10; O -1.75 -1.19 -1.80; In -2.74 0.24 -0.54; O -2.54 -0.90 1.22; Zn -1.10 -1.72 2.23; O -1.84 1.62 -2.03; O 3.22 -0.09 0.21; O -0.60 -3.13 0.76", "H's_wavenumbers_cm⁻¹": [2975, 1174, 1056], "trapped_electrons'_Kohn–Sham_level_eV": {"r²SCAN": -0.24, "HSE06": -0.81, "DD-PBE0": -1.57, "HISS": -1.29}, "formation_energy_eV": {"r²SCAN": 1.59, "HSE06": 1.38, "DD-PBE0": 1.04, "HISS": 1.21}, "of_which_the_images'_correction_in_r²SCAN_eV": 0.07, "to_add_for_a_free_energy_eV": {"for its H, against 0.05 bar of H₂": {"100 °C": 0.44}}, "relaxed_at_+1,_in_r²SCAN_at_the_lower_cutoff": {"over_the_form_given_at_+1_eV": -0.05, "film's_furthest_atom_from_its_first_place_Å": 0.85}}], "level_(+1/−1)_from_the_conduction_edge_eV": {"r²SCAN": 1.22, "HSE06": 1.04, "DD-PBE0": 0.69, "HISS": 0.78}, "that_level_with_each_form_at_−1_eV": {"searched as H⁻ on metal": {"r²SCAN": 1.37, "HSE06": 1.21, "DD-PBE0": 0.85, "HISS": 0.86, "HSE06, relaxed": 1.17}, "searched as a hydroxyl beside two trapped electrons": {"r²SCAN": 1.22, "HSE06": 1.04, "DD-PBE0": 0.69, "HISS": 0.78}}, "that_level_with_the_lower_forms_one_hop_away_eV": {"r²SCAN": 1.45, "HSE06": 1.3, "DD-PBE0": 0.95, "HISS": 1.08}, "stable_charge_at_the_conduction_edge,_before_any_hop": {"r²SCAN": "+1", "HSE06": "+1", "DD-PBE0": "+1", "HISS": "+1"}, "those_methods_agree_on_it": true, "notes": ["At charge +1, it settled outside the places or the bonding that were searched, and the values are for where it went.", "HSE06's relaxation of the perfect film moved an atom by 0.7 Å, so its formation energies may include a change of the film's own.", "In the second form at −1, in r²SCAN, the highest filled level lies over the conduction edge or within 0.3 eV of it, so in a larger cell the band may take its electrons.", "In the second form at −1, relaxing in HSE06 led to another structure, with a move of 0.6 Å, so that has no value.", "In the second form at −1, the film doesn't go back once the defect is undone, but in r²SCAN stays 0.29 eV over where it began."], "note_on_the_runs": "A run of rough relaxations has up to four, with the time of all and the steps of the longest.", "run_times": ["rough r²SCAN relaxations of a search, in our DFT code, 33 runs (161 to 162 atoms): 46 to 397 s each on 8 vCPUs (AMD EPYC, Intel Xeon).", "relaxations with a learned potential, and not DFT, 2 runs (162 atoms): 6 s each on one shared H100.", "r²SCAN relaxation and single point, in our DFT code, 6 runs (161 to 162 atoms): 210 to 340 s each on 8 vCPUs (AMD EPYC, Intel Xeon).", "single points in HSE06, DD-PBE0, HISS, with the search for lower states, in our DFT code, 3 runs (161 to 162 atoms): 37 to 52 s each on one H200.", "HSE06 relaxation and single point, in our DFT code, 3 runs (161 to 162 atoms): 19 to 30 s each on one H200.", "r²SCAN force constants by finite differences, in our DFT code, 3 runs (162 atoms): 291 to 486 s each on 8 vCPUs (AMD EPYC, Intel Xeon).", "the molecule H₂ in each method, in our DFT code (2 atoms): 104 s on one H200.", "rough r²SCAN relaxations of a search, in our DFT code, 27 runs (161 to 162 atoms): 124 to 3,013 s each on 4 vCPUs (AMD EPYC, Intel Xeon).", "single points in HSE06, DD-PBE0, HISS, with the search for lower states, in our DFT code (162 atoms): 43 s on one H100.", "HSE06 relaxation and single point, in our DFT code (162 atoms): 28 s on one H100.", "r²SCAN relaxation and single point, in our DFT code (161 atoms): 18 s on one H200.", "single points in r²SCAN, HSE06, DD-PBE0, HISS, with the search for lower states, in our DFT code (161 atoms): 116 s on one H200.", "single points in HSE06, with the search for lower states, in our DFT code (161 atoms): 42 s on one H200."]}